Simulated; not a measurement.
{"formula": "MgZnSe2", "space_group": "P-4m2", "property": "self-trapping of a carrier as a small polaron", "of": {"carrier": "electron"}, "method": {"name": "r²SCAN+rVV10 supercell at one k-point, searched from several distortions in PBEsol, with the carrier's self-interaction avoided by taking its energy from an orbital of the distorted, neutral cell and its forces from a run with a twentieth of it", "program": "VASP 6.6.1, with our DFT code for the permittivities", "known_error": "In 34 cases in oxides and halides, of which only three were free holes, it agreed with measurement on whether a carrier traps itself."}, "notes": ["A starting distortion around a single atom was calculated for Zn, and for no other element.", "The remaining notes are on the crystal's structure and ground state.", "The gap in r²SCAN+rVV10 is typically 20 to 30% too narrow, by our tests."], "caution": "The crystal's structure or ground state is in some doubt; see the notes after the results.", "values": {"trapping_energy_eV": 0.0}, "structure": {"cell": {"a": 4.08, "c": 5.817}, "sites": [["Mg", "1a", 0, 0, 0], ["Zn", "1c", 0.5, 0.5, 0.5], ["Se", "2g", 0, 0.5, 0.2629]], "relaxed_in": "r²SCAN+rVV10", "starting_structure": "an ordered model of a disordered alloy, made by putting other elements into a structure from the Materials Project or the Crystallography Open Database and relaxing it with the learned potential PET-OMat"}, "ground_state": {"method": "r²SCAN+rVV10", "program": "our DFT code", "energy_above_hull_meV_per_atom": 30, "magnetic_order": "none"}, "notes_on_the_results": {"notes": ["The supercell has 48 atoms, and its images lie 10.8 Å apart. In that cell, at one mean-value k-point, away from Γ, VASP relaxed two starting distortions with PBEsol, in which none bound the electron, and then the likeliest of them with r²SCAN+rVV10. In r²SCAN+rVV10, at that k-point, the undistorted cell's lowest empty orbital is 55% on Se and 42% on Zn, counting only what lies within spheres about the atoms, which would miss much of it if it is s-like.", "No self-trapped electron was found. From the likeliest starting structure it spread too far to count as localised in both functionals, even when the forces that it exerts on the atoms were artificially increased. So the trapping energy is given as 0. A large polaron, wider than the cell, isn't ruled out.", "The remaining notes are on the crystal's structure and ground state.", "Another structure of this formula, one from Alexandria in space group Pna2_1, lies 6 meV per atom below the crystal."]}, "run_times": {"this_property": ["Our DFT code, r²SCAN single point, 2 runs (4 atoms): 5 s (96 k-points) and 6 s (392 k-points) on 4 vCPUs (AMD EPYC).", "Our DFT code, r²SCAN single point with band energies, 2 runs (4 atoms, 96 k-points): 4 s (bands at 3 k-points) and 8 s (bands at 78 k-points) on 4 vCPUs (AMD EPYC).", "Our DFT code, r²SCAN DFPT Γ-point phonons, permittivity and Born charges with their ground state (4 atoms, 150 k-points, further k-points of its own for the field's response): 31 s on 4 vCPUs (AMD EPYC).", "pydefect, finite-size charge corrections: 2 s on 4 vCPUs (Intel Xeon)."]}}